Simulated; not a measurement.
{"formula": "Ag2MnSnS4", "space_group": "Pmn2_1", "property": "refractive index and optical absorption", "method": {"name": "r²SCAN by independent particles, moved to HSE06's gap, without excitons, local fields, phonons or spin–orbit coupling", "program": "dft", "known_error": "We have no test on magnets, and in our tests on 54 other crystals with direct gaps over 1.2 eV, it missed the refractive index measured below the gap by 3% on average."}, "notes": ["In a magnet one shift for all transitions is crude, and those within an ion's own shell, which colour many such crystals, are missing.", "The onsets share the error of HSE06's gap. In our tests on eight chalcogenides of divalent manganese, HSE06 missed the measured gap by 0.3 eV on average, and was about 1 eV too narrow in the one oxide.", "The remaining notes are on the crystal's structure and ground state.", "r²SCAN can choose the wrong magnetic order, or give one to a crystal that really has none."], "caution": "Some of these results are doubtful; see the notes after them.", "structure": {"cell": {"a": 7.896, "b": 7.143, "c": 6.694}, "sites": [["Ag", "4b", 0.253, 0.1725, 0], ["Mn", "2a", 0, 0.6576, 0.0176], ["Sn", "2a", 0, 0.3362, 0.5139], ["S", "2a", 0, 0.3465, 0.1531], ["S", "2a", 0, 0.6459, 0.6568], ["S", "4b", 0.2495, 0.8321, 0.1222]], "relaxed_in": "r²SCAN", "starting_structure": "a calculated one from the Materials Project"}, "values": {"refractive_index_at_long_wavelengths": 2.48, "electronic_permittivity": 6.16, "refractive_index_at_589_nm": 2.74, "refractive_index_at_589_nm_by_polarisation": {"along a": 2.66, "along b": 2.76, "along c": 2.8}, "birefringence_at_long_wavelengths": 0.075, "birefringence_at_589_nm": 0.14, "abbe_number": null, "onset_of_direct_absorption_at_1_per_μm_eV": 1.78, "onset_above_band_gap_eV": 0.07, "onset_of_direct_absorption_at_10_per_μm_eV": 3.14, "direct_absorption_at_589_nm_per_μm": 5.3, "efficiency_of_an_ideal_solar_cell_0.5_μm_thick_by_direct_absorption_percent": 26.6}, "ground_state": {"method": "r²SCAN", "program": "dft", "energy_above_hull_meV_per_atom": 5, "magnetic_order": "antiferromagnetic"}, "notes_on_the_results": {"notes": ["Every transition is moved up by 0.69 eV, which makes the least direct gap 1.71 eV, as in HSE06. That is also its band gap.", "The transition across r²SCAN's least direct gap is weak: its Kane energy 2|p|²/m is 0.99 eV, as a mean over polarisations (2.9 along a, 0.00 along b and 0.04 along c). The first transition at that point whose mean Kane energy is 1 eV or more lies 0.10 eV higher.", "Some polarisation reaches 1 per μm at 1.73 eV, and at 1.83 eV all of them do, a spread of 0.10 eV. By axis, it is first reached at 1.73 eV along a, 1.81 eV along b and 1.83 eV along c.", "Up to 9 eV, the mean ε₂, smoothed by 0.1 eV, has peaks of 5.3 at 4.2 eV, 6.1 at 5.3 eV, 6.2 at 6.3 eV and 7.1 at 7.5 eV.", "Light of 589 nm lies above the direct gap, so the index there is the real part of a complex one, which we haven't tested and which can change fast with the wavelength. The mean index doesn't rise from 656 nm to 486, where it is 2.80 and 2.66, so it has no Abbe number.", "Sunlight (AM1.5G) offers 22.1 mA/cm² above the band gap of 1.71 eV, of which a film 500 nm thick on a mirror, with no reflection at its front, absorbs 20.4. With only the radiative loss of a perfect absorber with that gap, a film's efficiency would be 26.6%.", "The order of its spins splits polarisations that the given structure makes alike, so the spread of the onsets is unsure, and the birefringence may owe something to that order.", "The remaining notes are on the crystal's structure and ground state.", "The crystal lies 5 meV per atom above another structure of this formula, one built by analogy with a form of Ag₂ZnSnS₄, in space group I-4.", "Without a U, the gap in r²SCAN of a compound with moments on an open d shell can be several times too narrow."]}, "run_times": {"this_property": ["HSE06 single point with band energies (32 atoms, 12 k-points, bands at 4 k-points, spin-polarised): 2.6 min on 32 vCPUs (Intel Xeon).", "r²SCAN single point with independent-particle optics (32 atoms, 54 k-points, 341 bands, k·p interpolation between the k-points, spin-polarised): 4.2 min on 16 vCPUs (AMD EPYC).", "r²SCAN single point with independent-particle optics (32 atoms, 54 k-points, 1 k-point for the optics, 67 empty bands, spin-polarised): 1.9 min on 16 vCPUs (AMD EPYC).", "Together these used 3.0 vCPU-hours."]}}